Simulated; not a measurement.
{"formula": "VCo2Cu", "space_group": "Fm-3m", "property": "altermagnetism and spin splitting", "method": {"name": "r²SCAN", "program": "dft", "known_error": "Its classing of a given order agreed with a second analysis for all 137 antiferromagnets in our tests, so it is as sure as the calculated order and structure."}, "notes": ["The remaining notes are on the crystal's structure and ground state.", "r²SCAN puts the magnetic metals Cr, Fe and Co too low in energy beside many of their compounds, so one that has been made can seem unstable, most of all where that element is among its competing phases.", "r²SCAN can give a metal moments that are too large, or that the real one lacks, and can choose the wrong order."], "caution": "The crystal's structure or ground state is in some doubt; see the notes after the results.", "values": {"is_altermagnet": false, "largest_spin_moment_within_a_sphere_μB": 1.54}, "structure": {"cell": {"a": 5.671}, "sites": [["V", "4a", 0, 0, 0], ["Co", "8c", 0.25, 0.25, 0.25], ["Cu", "4b", 0.5, 0.5, 0.5]], "relaxed_in": "r²SCAN", "starting_structure": "a calculated one from the Alexandria database"}, "ground_state": {"method": "r²SCAN", "program": "dft", "energy_above_hull_meV_per_atom": 60, "magnetic_order": "antiferromagnetic"}, "notes_on_the_results": {"notes": ["In the calculated order, spins are opposed in 1/3 of the Co–Co pairs at 2.84 Å and in 2/3 at 4.01 Å. The real crystal's pattern can be another.", "It isn't an altermagnet, since a translation takes one spin's atoms to the other's, which makes the two spins' bands the same at every k-point. None of the orders that were searched is one.", "The remaining notes are on the crystal's structure and ground state.", "In its magnetic order, a distortion strains the crystal by up to 2.6%, which is averaged out in the structure that is given."]}}